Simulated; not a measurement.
{"film": "amorphous In–Ga–Zn oxide (In:Ga:Zn = 5:1:6)", "defect": "one H in an oxygen vacancy", "method": "Plane-wave PAW DFT in VASP 6.6.1, with the potentials In_d, Ga_d_GW, Zn, O and H, at 450 eV, in a periodic amorphous cell of about 72 metal atoms, made self-consistent at the one k-point (¼, ¼, ¼). Each run begins with a rough one in PBEsol, which in a charged cell gives a BRMIX warning, as it starts from neutral atoms. Every run is a single point at a structure that r²SCAN relaxed in our DFT code, in a cell that a learned potential had quenched. A defect's structure is a minimum from a search about one site. It needn't be the lowest there, nor its charge the stable one. The cell has one defect for about 100 O, and a uniform background cancels any charge. Its O are matched to the perfect film's by the least movement, which also names any vacant site, and a distance from the defect is from the nearest of that site and its H. r²SCAN and LAK are meta-GGAs, and HSE06 is a screened hybrid. A quadrupole coupling, as NMR sees it, is C_Q = eQV_zz/h, where V_zz is the largest principal value in size of the electric field gradient at the nucleus, with the atoms at rest and no spin. η is that tensor's asymmetry, from 0 to 1, and near 1 the sign of C_Q means little. Q is 2.85783 for ²H, −25.58 for ¹⁷O, 772 for ¹¹⁵In, 107 for ⁷¹Ga and 122 for ⁶⁷Zn, in mb (Pyykkö, Mol. Phys. 116, 1328, 2018), the last good to 8%. The cores are frozen, so their polarisation is left out. The atoms described are any H, any hydroxyl's O, the nearest metal to any H on metal and, where electrons are trapped, the nearby metal or pair of metals whose spheres gain most s electrons in r²SCAN. Beside an H, those must also match the metals that hold the electrons in our DFT code. If that leaves no O or no metal, the most changed one is added, which is that within 4 Å whose 1s level the defect moves most, up or down. In, Ga and Zn count as bonded to O within 2.65, 2.35 and 2.5 Å, and to H within 2.45, 2.2 and 2.25, and H to O within 1.3.", "film's_making": "The film is modelled by 7 cubic, periodic and stoichiometric cells of 162 atoms, with no surface and no hydrogen of their own. A learned potential cooled each from a melt, at 10 K/ps from 1,900 to 700 K, at no pressure. 1 more of this film's cells was dropped for beginning to crystallise. r²SCAN relaxed the cells to zero pressure, though a cube keeps a shear stress of about 1 GPa, and aged them: it put a vacancy (neutral, and +2) or a proton at each O, or a hydride beside each metal atom, relaxed, undid that and relaxed again, and kept any form that was over 0.04 eV lower with no O–O or metal–metal bond. A wider search can still find lower ones. A sputtered or ALD film isn't made so, and its structure may differ.", "known_errors": "Against PySCF's r²SCAN with all electrons in 11 small molecules, the gradients at In, Ga and Zn were on average 10 to 12% too small with the usual potentials, and 2 to 4% with semicore ones, which free the next s and p shells. With either they were about 4% too small at O, and 3% too large at H. In four cells of amorphous InGaZnO₄, semicore potentials raised In's by 10%, Ga's by 9% and Zn's by 4%. No value here is corrected for that. In five defects' cells with the usual potentials, a cutoff of 600 eV or four k-points moved an element's in r²SCAN by under 1% on average. No larger cell was tried, and no second code has repeated a film.", "lab_check": "Against seven measured couplings of Zn, Ga and O in crystalline oxides and hydroxides, r²SCAN's median miss was 20%, which misses our bar of 15%, LAK's 20% and HSE06's 18%. r²SCAN's were 20 to 26% too small at three Ga, 43% at the one Zn, and up to 17% too large at three O. With semicore potentials, which we tried afterwards, its median miss was 18%. We found none at In or H, or in a film.", "series": "Quadrupole couplings: single H atoms in oxygen vacancies in amorphous In–Ga–Zn oxide (In:Ga:Zn = 5:1:6)", "cell": {"name": "cell 2, site 133", "atoms_with_no_defect": "In30 Ga6 Zn36 O90", "side_Å": 12.76, "film's_density_g/cm³": 6.14}, "charge": "+1", "hydrogen_is": "H on metal", "metals_about_the_vacant_site_in_the_perfect_film": "In2Zn2", "atoms_within_4_Å_of_the_defect_or_described_below,_by_their_numbers_in_this_cell,_xyz_in_Å": "the vacant site: -0.05 0.21 -0.10; H 161: 0.00 0.00 0.00; Zn 40: 1.24 -1.15 0.07; In 5: -2.04 -0.03 -0.41; In 11: -0.30 0.40 2.09; Zn 51: 0.61 2.53 0.04; O 97: -1.73 1.62 1.17; O 114: 1.64 -1.11 -1.84; O 125: 1.28 1.74 1.74; O 100: -1.63 -1.94 -1.18; O 106: -1.11 -1.61 2.03; Zn 53: -0.16 -1.68 -2.49; O 96: 2.02 2.13 -1.24; O 157: 2.73 -0.83 1.21; O 142: 1.14 -2.94 0.72; In 7: 1.65 0.81 -2.81; O 91: -2.53 1.21 -1.98; O 77: -0.19 3.52 -1.44; O 94: -0.17 -0.06 -3.67; O 108: -3.65 -0.46 0.80; Zn 37: 3.06 0.84 2.04; In 9: -0.75 -3.71 0.98", "nuclei": [{"nucleus": "²H of atom 161", "is": "an H on metal", "neighbours_(and_how_many_O_each_metal_has)": "Zn at 1.69 Å (3 O), In at 2.08 Å (4 O), In at 2.15 Å (4 O); nearest O at 2.64 and 2.70 Å", "C_Q_MHz": {"r²SCAN": 0.042, "LAK": 0.043, "HSE06": 0.044}, "η": {"r²SCAN": 0.42, "LAK": 0.45, "HSE06": 0.41}}, {"nucleus": "¹⁷O of atom 97", "is": "the most changed O within 4 Å", "neighbours_(and_how_many_O_each_metal_has)": "In at 2.09 Å (4 O), In at 2.31 Å (4 O), In at 2.31 Å (6 O), In at 2.43 Å (6 O)", "from_the_defect_Å": 2.53, "in_the_perfect_film": "In at 2.07 Å (5 O), In at 2.16 Å (6 O), In at 2.20 Å (6 O)", "moved_from_there_Å": 0.32, "in_the_perfect_film_in_r²SCAN": {"C_Q_MHz": -2.98, "η": 0.95}, "C_Q_MHz": {"r²SCAN": 2.3, "LAK": 2.18, "HSE06": 2.44}, "η": {"r²SCAN": 0.91, "LAK": 0.91, "HSE06": 0.93}}, {"nucleus": "⁶⁷Zn of atom 40", "is": "the nearest metal to an H on metal", "neighbours": "O at 1.90, 1.91 and 1.95 Å; H at 1.69 Å; nearest metal Zn at 2.96 Å", "from_the_defect_Å": 1.69, "in_the_perfect_film": "O at 1.91, 1.92, 1.94 and 1.97 Å; nearest metal Zn at 2.93 Å", "moved_from_there_Å": 0.07, "in_the_perfect_film_in_r²SCAN": {"C_Q_MHz": -16.5, "η": 0.82}, "C_Q_MHz": {"r²SCAN": 17.1, "LAK": 17.2, "HSE06": 17.3}, "η": {"r²SCAN": 0.62, "LAK": 0.63, "HSE06": 0.66}}], "other_atoms_within_4_Å": {"columns": "the atom (and its neighbours), its distance from the defect in Å, C_Q in MHz in the perfect film in r²SCAN, the same here in r²SCAN, LAK and HSE06, and η here in r²SCAN", "rows": ["In 5 (4 O and 1 H, was 4 O) 2.02 157 206 203 219 0.26", "In 11 (4 O and 1 H, was 5 O) 2.15 -248 318 316 336 0.61", "Zn 51 (4 O) 2.41 -19.4 44.8 45.4 44.9 0.28", "O 114 (In2Zn2) 2.70 -2.17 1.84 1.69 2.01 0.93", "O 125 (InGaZn2) 2.74 1.77 -2.40 -2.28 -2.59 0.97", "O 100 (InZn2) 2.80 3.40 3.73 3.44 3.88 0.45", "O 106 (In3Zn) 2.82 -1.71 -2.24 -2.14 -2.34 0.41", "Zn 53 (4 O) 3.01 -15.3 14.7 14.9 15.1 0.76", "O 96 (InGaZn) 3.05 -3.39 3.69 -3.51 3.86 0.99", "O 157 (Zn4) 3.10 -1.06 -1.55 -1.50 -1.58 0.12", "O 142 (In2Zn2) 3.24 2.97 3.00 2.77 3.24 0.28", "In 7 (5 O) 3.25 -173 -149 -146 -161 0.47", "O 91 (In3Zn) 3.26 -1.94 -2.50 -2.28 -2.71 0.29", "O 77 (InGaZn2) 3.58 -2.00 -2.23 -2.14 -2.26 0.39", "O 94 (In2Zn2) 3.58 2.17 2.25 2.12 2.36 0.81", "O 108 (In2Zn2) 3.76 3.22 2.65 2.50 2.77 0.96", "Zn 37 (4 O) 3.77 14.7 18.5 18.6 19.1 0.29", "In 9 (5 O) 3.91 -307 -317 -316 -337 0.58"]}, "run_times": ["r²SCAN ground state, with core levels and field gradients, in VASP, 2 runs (162 atoms): 599 to 736 s each on 16 vCPUs (AMD EPYC).", "LAK ground state, with core levels and field gradients, in VASP (162 atoms): 739 s on 16 vCPUs (AMD EPYC).", "HSE06 ground state, with core levels and field gradients, in VASP (162 atoms): 3,927 s on 16 vCPUs (AMD EPYC)."]}